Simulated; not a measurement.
{"subject": "A step of wet etching: the Si–Ge bond of SiH₂F–GeH₃, attacked in water by OH⁻, with 3 further water molecules", "context": "The cluster is a free molecule that stands for one site of SiGe, with no lattice to hold it. The etchant is met in TMAH, KOH and ammonia baths. Clusters and etchants are crossed systematically, so this needn't be a workable etch, and one step's rate isn't a film's etch rate.", "cluster_smiles": "F[SiH2:1][GeH3:2]", "etchant_smiles": "[OH-:3]", "numbered_atoms": "1 is the centre, 2 leaves it, and 3 or an atom like it attacks. Protons on N, O, S and halogens are free to move, so the names are of the starting forms.", "total_charge": -1, "method": {"search": "A learned potential (OrbMol-v2), with a correction for the solvent that we fitted to DFT, searched at random for the complexes, intermediates and saddles, with protons passing directly or by way of the other molecules. It kept only paths on which the named etchant breaks the named bond, though a water may bind the centre too, and which leave the cluster's other bonds whole. So an attack by another of the molecules, on another bond or on a capping group may be faster. Most of that search ran on a quicker network that we taught to copy the potential, which then refined the lowest. All structures are closed shells, so no path by way of radicals, or of the solid's own electrons and holes, was searched.", "structures_and_vibrations": "B3LYP-D4 in PySCF, in a C-PCM continuum of water with SMD's radii (but at least 2 Å for metals), then converged the lowest candidates, followed each saddle downhill to both its ends by relaxations in short steps, and gave the vibrations, by differences of its forces. Its basis is def2-SVP on H to F, and def2-TZVP on heavier atoms without the main groups' f functions, with diffuse functions on N, chalcogens and halogens. Every structure, vibration and energy here is from DFT or beyond. ", "energies": "Final energies are single points by PySCF, in the def2-TZVPD basis with density fitting, in SMD's continuum of water at 25 °C, with SMD18's radii for Br and I and at least 2 Å for each metal. Elements past Kr have def2's scalar-relativistic core potentials, and there is no other relativity, no spin–orbit coupling and no counterpoise correction. The second continuum is C-PCM, with 1.2 times the van der Waals radii (1.32 Å for H, and at least 2.4 Å for metals) and no surface tensions. The values in a vacuum are on the same structures. There most ions with two or more negative charges don't bind their last electrons, which only the basis holds in. CCSD(T) is a composite estimate of its basis limit in a vacuum, with ωB97M-V's solvation energy added: Hartree–Fock in quadruple zeta, MP2's correlation extrapolated from triple and quadruple zeta (both by PySCF), and Psi4's DLPNO-CCSD(T) less its local MP2 in triple zeta, with its normal cut-offs, but for a tight one on pairs and looser ones on triples. The bases are jun-cc-pV(n+d)Z for H, B to F and Al to Cl, cc-pwCVnZ for the d block, and aug-cc-pwCVnZ less its highest diffuse shell for the heavier p block, with core potentials from Cu on. The d block's outer cores and the heavier p block's d shells are correlated, and other cores are frozen. On 14 small reactions of ours, the local approximation was 0.014 eV (0.6% of their mean size) from canonical CCSD(T) on average, and at most 0.04 eV (3%), and bound every complex a little too weakly.", "charges_and_bond_orders": "Charges, Wiberg's bond orders (both in intrinsic atomic orbitals) and frontier levels are ωB97M-V's in SMD. Atoms are numbered by their lines in that point's own structure, and angles are in degrees.", "free_energies": "A free energy adds to each method's energy the zero-point and thermal terms of a rigid rotor and harmonic oscillator, with Grimme's free-rotor entropy for soft modes, at 1 mol/L. Each state is the lowest arrangement that was found for it, with no symmetry number or entropy of conformers, so values are for one bond. Changes of conformer and of hydrogen bonds, the moves of protons away from an intermediate's centre or within the reactants' and products' complexes, and a metal's uptake of water are all taken to be fast.", "barriers_and_rates": "The barrier is the largest rise in free energy along the path, from the separate reactants, their complex, or any intermediate that is reached before that rise's top. B3LYP-D4, with estimated thermal terms, judges which minima off the path are so reached. But where such a minimum seemed deep enough to raise the barrier, and its way in lay within about 30 kJ/mol of that top, ωB97M-V at 25 °C settles it for all methods. Every method's barrier is along the path that is lowest by ωB97M-V, which needn't be its own lowest. Rates are Eyring's, with no tunnelling or recrossing. The continuum is that of pure water at 25 °C at every temperature, which is a rough stand-in for a hot or concentrated bath, and its own entropy is counted in the energy. Bringing molecules together costs a gas's entropy here, so a barrier from the separate reactants probably grows too fast with temperature, by roughly 15 kJ/mol in 100 K, and these rates give no reliable activation energy."}, "known_errors": "These calculations missed their check against measurements, in every method. On 31 measured rates of molecules in water, ωB97M-V's barriers are 13 kJ/mol (17%) off on average, which is over a hundredfold in rate. It orders 49 of 53 clearly different pairs of molecules' rates rightly, but its differences are about as far off as the measured ones are large. Against 19 etch rates of Si, Ge and their compounds, each taken as one site's barrier, it's 27 kJ/mol (30%) off, and orders only 16 of 21 clear pairs rightly, so it doesn't predict selectivities. Its 22 activation energies are 30 kJ/mol (51%) too low on average. No molecule tested an oxidation, fluoride's attack on Si, or any bond of Si or Ge but Si–O, and nothing tested HfO₂, ZrO₂, a low-k film or any III–V compound but AlN. For bonds of Ge, ωB97M-V rightly makes SiGe slower than Si in TMAH, but with a barrier 40 kJ/mol (46%) too high. That of Ge in H₂O₂ is 57 (83%) too high, which wrongly makes it slower than Si there, though it really etches far faster. Water's own path also runs in such a bath, so a barrier above water's doesn't mean that this etchant slows the step. In our own tests, three new searches in place of the one, with an earlier and less thorough way of following them up, moved 102 barriers by 4 kJ/mol (6%) on average, 13 of them by over 10, and by at most 26. Converging and vibrating the structures again in a triple-zeta basis on every atom moved 21 smaller cases' barriers by 1.2 kJ/mol (1.4%) on average, and by at most 4. The forces leave out the grid's response. Adding it, on a finer grid, moved 34 structures' free energies by 0.3 kJ/mol on average (0.4% of a typical barrier), and by at most 3.", "separate_reactants": {"about": "The zero of every level is the cluster alone at 1 mol/L, and the etchant together with its waters at 1 mol/L, each in the continuum.", "cluster": {"centre": "Si2", "centre's_charge": 0.96, "centre's_neighbours": [{"atoms": "Si2–Ge3", "group": "GeH₃, which leaves", "length_ang": 2.388, "bond_order": 0.97, "charge": 0.2}, {"atoms": "Si2–F1", "group": "F", "length_ang": 1.641, "bond_order": 0.6, "charge": -0.6, "hydrogen_bonds_accepted": 0, "angle_from_the_leaving_atom": 109}, {"atoms": "Si2–H4", "group": "H", "length_ang": 1.482, "bond_order": 0.92, "charge": -0.16, "angle_from_the_leaving_atom": 113}, {"atoms": "Si2–H5", "group": "H", "length_ang": 1.482, "bond_order": 0.92, "charge": -0.16, "angle_from_the_leaving_atom": 113}], "highest_filled_eV": -10.091, "lowest_empty_eV": 0.988}, "etchant_with_its_waters": {"molecules": "OH⁻ + 3 H₂O", "highest_filled_eV": -9.85}}, "mechanism": "associative: the centre takes a new group, and the bond breaks afterwards", "lowest_path_found": [{"point": "held point 1", "what": "No lower saddle was found for this part, in which Si2–O4 forms and H15 moves from O4 to O5. In its place this is the structure relaxed with Si2–O4 held apart, from which DFT falls to the bonded side when it's let go.", "force_left_on_that_bond_eV_per_ang": 0.07, "free_energy_at_25_C_kJ_per_mol": {"ωB97M-V": 30.3, "PBE0-D3(BJ)": 31.5, "r²SCAN-D4": 30.0, "LC-ωPBE-D3(BJ)": 31.9, "CCSD(T)": 32.4, "ωB97M-V in C-PCM": 38.3}, "energy_without_thermal_terms_by_ωB97M-V_kJ_per_mol": -23.7, "centre": "Si2", "centre's_charge": 0.95, "centre's_neighbours": [{"atoms": "Si2–Ge3", "group": "GeH₃, which leaves", "length_ang": 2.39, "bond_order": 0.97, "charge": 0.2}, {"atoms": "Si2–F1", "group": "F", "length_ang": 1.646, "bond_order": 0.59, "charge": -0.6, "hydrogen_bonds_accepted": 0, "angle_from_the_leaving_atom": 106}, {"atoms": "Si2–O4", "group": "OH₂", "length_ang": 3.368, "bond_order": 0.04, "charge": -0.87, "hydrogen_bonds_accepted": 0, "angle_from_the_leaving_atom": 80}, {"atoms": "Si2–H8", "group": "H", "length_ang": 1.478, "bond_order": 0.92, "charge": -0.16, "angle_from_the_leaving_atom": 115}, {"atoms": "Si2–H9", "group": "H", "length_ang": 1.481, "bond_order": 0.92, "charge": -0.16, "angle_from_the_leaving_atom": 113}], "other_imaginary_modes_counted_as_real_per_cm": ["39i"]}, {"point": "intermediate 1", "what": "an adduct", "molecules": "GeSiH₆OF⁻ + 3 H₂O", "free_energy_at_25_C_kJ_per_mol": {"ωB97M-V": -23.2, "PBE0-D3(BJ)": -15.1, "r²SCAN-D4": -18.3, "LC-ωPBE-D3(BJ)": -18.1, "CCSD(T)": -16.6, "ωB97M-V in C-PCM": -30.2}, "energy_without_thermal_terms_by_ωB97M-V_kJ_per_mol": -94.0, "centre": "Si2", "centre's_charge": 0.96, "centre's_neighbours": [{"atoms": "Si2–Ge3", "group": "GeH₃, which leaves", "length_ang": 2.409, "bond_order": 0.92, "charge": 0.12}, {"atoms": "Si2–F1", "group": "F", "length_ang": 1.85, "bond_order": 0.36, "charge": -0.67, "hydrogen_bonds_accepted": 1, "angle_from_the_leaving_atom": 86}, {"atoms": "Si2–O4", "group": "OH", "length_ang": 1.807, "bond_order": 0.52, "charge": -0.92, "hydrogen_bonds_accepted": 1, "angle_from_the_leaving_atom": 95}, {"atoms": "Si2–H8", "group": "H", "length_ang": 1.49, "bond_order": 0.9, "charge": -0.2, "angle_from_the_leaving_atom": 117}, {"atoms": "Si2–H9", "group": "H", "length_ang": 1.486, "bond_order": 0.89, "charge": -0.2, "angle_from_the_leaving_atom": 122}]}, {"point": "saddle 1", "what": "Between the two ends of its descents, Si2–Ge3 breaks.", "unstable_mode_per_cm": "68i", "that_mode_mostly_changes": ["Si2–Ge3"], "free_energy_at_25_C_kJ_per_mol": {"ωB97M-V": -21.2, "PBE0-D3(BJ)": -12.6, "r²SCAN-D4": -17.2, "LC-ωPBE-D3(BJ)": 4.4, "CCSD(T)": -17.5, "ωB97M-V in C-PCM": -29.6}, "energy_without_thermal_terms_by_ωB97M-V_kJ_per_mol": -88.8, "centre": "Si2", "centre's_charge": 1.34, "centre's_neighbours": [{"atoms": "Si2–Ge3", "group": "GeH₃, which leaves", "length_ang": 3.151, "bond_order": 0.28, "charge": -0.31}, {"atoms": "Si2–F1", "group": "F", "length_ang": 1.666, "bond_order": 0.53, "charge": -0.63, "hydrogen_bonds_accepted": 0, "angle_from_the_leaving_atom": 175}, {"atoms": "Si2–O4", "group": "OH", "length_ang": 1.65, "bond_order": 0.75, "charge": -0.91, "hydrogen_bonds_accepted": 1, "angle_from_the_leaving_atom": 86}, {"atoms": "Si2–H8", "group": "H", "length_ang": 1.471, "bond_order": 0.87, "charge": -0.2, "angle_from_the_leaving_atom": 79}, {"atoms": "Si2–H9", "group": "H", "length_ang": 1.471, "bond_order": 0.87, "charge": -0.21, "angle_from_the_leaving_atom": 77}]}, {"point": "intermediate 2", "what": "an intermediate with the bond broken and a new group on the centre", "molecules": "SiH₃OF + GeH₃⁻ + 3 H₂O", "free_energy_at_25_C_kJ_per_mol": {"ωB97M-V": -33.3, "PBE0-D3(BJ)": -24.7, "r²SCAN-D4": -31.1, "LC-ωPBE-D3(BJ)": -6.6, "CCSD(T)": -30.9, "ωB97M-V in C-PCM": -42.7}, "energy_without_thermal_terms_by_ωB97M-V_kJ_per_mol": -96.4, "centre": "Si2", "centre's_charge": 1.44, "centre's_neighbours": [{"atoms": "Si2–Ge3", "group": "GeH₃, which leaves", "length_ang": 4.399, "bond_order": 0, "charge": -0.4}, {"atoms": "Si2–F1", "group": "F", "length_ang": 1.638, "bond_order": 0.58, "charge": -0.59, "hydrogen_bonds_accepted": 1, "angle_from_the_leaving_atom": 83}, {"atoms": "Si2–O5", "group": "OH", "length_ang": 1.619, "bond_order": 0.84, "charge": -0.94, "hydrogen_bonds_accepted": 0, "angle_from_the_leaving_atom": 91}, {"atoms": "Si2–H8", "group": "H", "length_ang": 1.473, "bond_order": 0.89, "charge": -0.19, "angle_from_the_leaving_atom": 153}, {"atoms": "Si2–H9", "group": "H", "length_ang": 1.475, "bond_order": 0.87, "charge": -0.21, "angle_from_the_leaving_atom": 40}]}, {"point": "saddle 2", "what": "Between the two ends of its descents, H13 moves from O4 to Ge3.", "unstable_mode_per_cm": "1175i", "that_mode_mostly_changes": ["O4–H13", "Ge3–H13"], "free_energy_at_25_C_kJ_per_mol": {"ωB97M-V": -27.2, "PBE0-D3(BJ)": -22.5, "r²SCAN-D4": -35.9, "LC-ωPBE-D3(BJ)": -8.6, "CCSD(T)": -25.2, "ωB97M-V in C-PCM": -36.8}, "energy_without_thermal_terms_by_ωB97M-V_kJ_per_mol": -75.2, "centre": "Si2", "centre's_charge": 1.43, "centre's_neighbours": [{"atoms": "Si2–Ge3", "group": "GeH₃, which leaves", "length_ang": 4.188, "bond_order": 0, "charge": -0.13}, {"atoms": "Si2–F1", "group": "F", "length_ang": 1.637, "bond_order": 0.59, "charge": -0.61, "hydrogen_bonds_accepted": 0, "angle_from_the_leaving_atom": 109}, {"atoms": "Si2–O4", "group": "OH", "length_ang": 1.612, "bond_order": 0.87, "charge": -0.95, "hydrogen_bonds_accepted": 2, "angle_from_the_leaving_atom": 38}, {"atoms": "Si2–H8", "group": "H", "length_ang": 1.479, "bond_order": 0.88, "charge": -0.21, "angle_from_the_leaving_atom": 142}, {"atoms": "Si2–H9", "group": "H", "length_ang": 1.48, "bond_order": 0.87, "charge": -0.21, "angle_from_the_leaving_atom": 76}], "other_changing_bonds": [{"atoms": "Ge3–H13", "length_ang": 1.866, "bond_order": 0.52}, {"atoms": "O4–H13", "length_ang": 1.228, "bond_order": 0.4}], "other_imaginary_modes_counted_as_real_per_cm": ["26i"]}, {"point": "the products' complex", "molecules": "SiH₂OF⁻ + GeH₄ + 3 H₂O", "free_energy_at_25_C_kJ_per_mol": {"ωB97M-V": -106.3, "PBE0-D3(BJ)": -88.9, "r²SCAN-D4": -102.7, "LC-ωPBE-D3(BJ)": -95.0, "CCSD(T)": -103.6, "ωB97M-V in C-PCM": -106.4}, "energy_without_thermal_terms_by_ωB97M-V_kJ_per_mol": -164.4, "centre": "Si2", "centre's_charge": 1.4, "centre's_neighbours": [{"atoms": "Si2–Ge3", "group": "GeH₄, which leaves", "length_ang": 4.312, "bond_order": 0, "charge": 0.39}, {"atoms": "Si2–F1", "group": "F", "length_ang": 1.649, "bond_order": 0.56, "charge": -0.62, "hydrogen_bonds_accepted": 0}, {"atoms": "Si2–O6", "group": "O", "length_ang": 1.583, "bond_order": 1.01, "charge": -1.08, "hydrogen_bonds_accepted": 2}, {"atoms": "Si2–H8", "group": "H", "length_ang": 1.489, "bond_order": 0.84, "charge": -0.24}, {"atoms": "Si2–H9", "group": "H", "length_ang": 1.489, "bond_order": 0.85, "charge": -0.23}]}], "barrier": {"at_25_C_kJ_per_mol": {"ωB97M-V": 30.3, "PBE0-D3(BJ)": 31.5, "r²SCAN-D4": 30.0, "LC-ωPBE-D3(BJ)": 31.9, "CCSD(T)": 32.4, "ωB97M-V in C-PCM": 38.3}, "range_over_the_methods_kJ_per_mol": 8.3, "that_range_as_percent_of_ωB97M-V's_barrier": 27, "by_ωB97M-V_it_runs": "from the separate reactants to held point 1", "its_parts_by_ωB97M-V_kJ_per_mol": {"energy_in_a_vacuum": -38.5, "the_continuum": 14.8, "zero_point_energy": 5.3, "thermal_enthalpy": 1.2, "minus_T_times_entropy": 47.5}, "the_same_rise_by_the_structures'_B3LYP-D4_kJ_per_mol": 34.3}, "rates": [{"celsius": 25, "barrier_by_ωB97M-V_kJ_per_mol": 30.3, "log10_of_the_rate_per_second_with_1_mol_per_L_of_etchant": {"ωB97M-V": 7.5, "PBE0-D3(BJ)": 7.3, "r²SCAN-D4": 7.5, "LC-ωPBE-D3(BJ)": 7.2, "CCSD(T)": 7.1, "ωB97M-V in C-PCM": 6.1}, "log10_of_the_dilute_rate_constant_from_the_separate_reactants_by_ωB97M-V_L_per_mol_s": 7.5}, {"celsius": 80, "barrier_by_ωB97M-V_kJ_per_mol": 39.5, "log10_of_the_rate_per_second_with_1_mol_per_L_of_etchant": {"ωB97M-V": 7.0, "PBE0-D3(BJ)": 6.8, "r²SCAN-D4": 7.1, "LC-ωPBE-D3(BJ)": 6.8, "CCSD(T)": 6.7, "ωB97M-V in C-PCM": 5.8}}], "no_reactants'_complex": "By ωB97M-V at 25 °C, the lowest that was found lies above both the separate reactants and a saddle or held point that leads on from it, so it's left out, and the path starts from the separate reactants.", "net_reaction": {"about": "That bond's reaction with the neutral reagent, between separate molecules in the continuum with no explicit water, each at 1 mol/L but for water, which is pure. Against eight measured equilibria, ωB97M-V's net reactions are 28 kJ/mol (109%) too favourable for the four in which HF replaces a borate's OH, and 6 (47%) off on average for the rest.", "smiles": "F[SiH2][GeH3] + O >> O[SiH2]F + [GeH4]", "free_energy_at_25_C_kJ_per_mol": {"ωB97M-V": -104.3, "PBE0-D3(BJ)": -88.5, "r²SCAN-D4": -101.1, "LC-ωPBE-D3(BJ)": -95.5, "CCSD(T)": -101.0, "ωB97M-V in C-PCM": -109.7}, "energy_without_thermal_terms_by_ωB97M-V_kJ_per_mol": -89.4}, "other_saddles_or_held_points": {"about": "These are the structures' own B3LYP-D4 energies, with no thermal terms, above the separate reactants. None is on the paths above.", "list": [{"between": ["intermediate 2", "an intermediate with the bond broken and a new group on the centre"], "is_a_saddle": false, "energy_kJ_per_mol": -62.4, "changing_bonds_ang": ["Si–O 3.37"]}, {"between": ["the products' complex", "an intermediate with the bond broken and a new group on the centre"], "is_a_saddle": true, "energy_kJ_per_mol": -57.9, "changing_bonds_ang": ["Ge–H 1.85", "O–H 1.25"]}, {"between": ["intermediate 1", "an adduct"], "is_a_saddle": true, "energy_kJ_per_mol": -29.7, "changing_bonds_ang": ["O–H 1.18", "O–H 1.54", "O–H 1.03", "O–H 1.26"]}, {"between": ["the reactants' complex", "an adduct"], "is_a_saddle": false, "energy_kJ_per_mol": -16.1, "changing_bonds_ang": ["Si–O 3.37"]}]}, "starts_in_the_search": 8320, "doubts": ["Some of these results are doubtful; see the notes after them."], "series": ["Si–GeH₃, with H or F on the centre, in which what changes is the number of F groups on the centre", "SiH₂F–GeH₃ with each etchant"], "structures_ang": {"the separate cluster": ["F -0.662 1.178 1.840", "Si -0.801 -0.129 0.857", "Ge 0.796 0.071 -0.906", "H -0.567 -1.313 1.717", "H -2.202 -0.131 0.372", "H 0.481 1.301 -1.776", "H 2.213 0.217 -0.321", "H 0.741 -1.195 -1.783"], "held point 1": ["F -3.259 0.711 0.807", "Si -2.004 -0.205 0.266", "Ge -1.451 0.632 -1.903", "O 0.567 -2.244 -0.491", "O 1.955 -0.195 0.316", "O 1.241 2.312 0.451", "O 1.579 -0.725 2.855", "H -0.943 -0.055 1.283", "H -2.516 -1.594 0.241", "H -0.369 -0.221 -2.588", "H -0.948 2.086 -1.804", "H -2.719 0.620 -2.781", "H 0.322 -2.072 -1.411", "H 2.887 -0.280 0.068", "H 1.126 -1.438 -0.216", "H 1.523 1.339 0.364", "H 0.641 2.464 -0.293", "H 1.746 -0.522 1.874", "H 0.623 -0.613 2.963"], "intermediate 1": ["F -2.297 0.454 -1.006", "Si -1.543 -0.339 0.485", "Ge -0.216 -1.631 -1.056", "O -0.732 -0.978 1.967", "O -0.455 2.266 -1.955", "O 1.802 -0.120 1.664", "O 1.789 1.838 -0.288", "H -2.891 -0.874 0.830", "H -1.159 1.030 0.913", "H 0.579 -2.788 -0.389", "H 0.843 -0.784 -1.808", "H -1.066 -2.293 -2.174", "H -0.776 -1.941 2.066", "H -1.145 1.638 -1.652", "H 0.309 2.098 -1.360", "H 0.889 -0.490 1.825", "H 2.319 -0.871 1.333", "H 1.989 2.652 0.197", "H 1.762 1.133 0.406"], "saddle 1": ["F 2.332 2.913 -0.463", "Si 1.842 1.418 0.083", "Ge 1.140 -1.501 1.042", "O 0.212 1.658 -0.006", "O -1.141 0.858 -2.311", "O -1.714 0.422 1.411", "O -2.145 -1.219 -0.774", "H 2.443 1.410 1.425", "H 2.430 0.573 -0.968", "H 0.165 -1.730 2.299", "H 0.258 -2.409 0.047", "H 2.141 -2.689 1.434", "H -0.427 1.167 0.581", "H -0.603 1.222 -1.572", "H -0.495 0.578 -2.977", "H -1.985 -0.192 0.683", "H -1.279 -0.161 2.056", "H -1.806 -0.544 -1.410", "H -1.367 -1.775 -0.580"], "intermediate 2": ["F 1.413 1.735 -1.438", "Si 0.460 2.538 -0.376", "Ge -2.150 -0.966 -0.883", "O 1.885 -1.809 1.001", "O 0.824 2.094 1.138", "O -0.023 -0.194 2.094", "O 1.170 -1.203 -1.572", "H 0.802 3.962 -0.544", "H -0.921 2.198 -0.767", "H -3.295 -2.088 -0.842", "H -3.134 0.196 -1.379", "H -2.335 -0.589 0.674", "H 1.758 -2.761 1.129", "H 0.485 1.218 1.513", "H 1.671 -1.646 0.046", "H 0.642 -0.843 1.747", "H -0.847 -0.399 1.608", "H 1.417 -0.269 -1.684", "H 0.179 -1.172 -1.465"], "saddle 2": ["F 2.554 -1.188 2.251", "Si 1.609 -1.903 1.122", "Ge -2.131 -0.019 1.092", "O 0.761 -0.793 0.319", "O 1.420 1.823 -0.141", "O -0.770 2.034 -1.836", "O 0.047 -0.667 -2.394", "H 2.555 -2.621 0.241", "H 0.743 -2.829 1.886", "H -2.475 0.541 2.526", "H -3.294 -1.074 0.938", "H -2.738 1.151 0.216", "H -0.381 -0.518 0.676", "H 2.253 1.868 -0.635", "H 1.284 0.861 0.042", "H 0.016 2.057 -1.238", "H -1.512 1.848 -1.237", "H -0.295 0.251 -2.351", "H 0.352 -0.825 -1.475"], "the products' complex": ["F -2.802 0.857 0.071", "Si -1.629 2.014 0.021", "Ge -0.535 -1.908 -1.397", "O 0.036 -0.569 2.248", "O 1.920 1.060 -0.735", "O -0.269 1.504 0.651", "O 2.710 -0.666 1.349", "H -1.541 2.350 -1.427", "H -2.260 3.146 0.756", "H -0.746 -0.528 -2.042", "H -1.406 -2.030 -0.135", "H -0.941 -3.005 -2.399", "H -0.136 0.220 1.647", "H 1.667 0.504 -1.487", "H 2.558 -0.081 0.573", "H -0.438 -1.302 1.828", "H 1.055 1.244 -0.250", "H 1.813 -0.726 1.747", "H 0.945 -2.084 -1.021"]}, "notes_on_the_results": {"doubts": ["The highest point of the climb is held point 1, and no saddle, so the barrier is only a rough one."]}, "run_times": ["search by a learned potential (OrbMol-v2) plus a model of solvation, 2 runs (11 to 19 atoms): 298 to 1,522 s each on 16 vCPUs (AMD EPYC, Intel Xeon).", "convergence of saddles, with the descents to their ends, by B3LYP-D4 in C-PCM water, in PySCF, 7 runs (19 atoms): 258 to 597 s each on 8 vCPUs (AMD EPYC, Intel Xeon).", "relaxation of the lowest candidates by B3LYP-D4 in C-PCM water, in PySCF, 4 runs (19 atoms): 202 to 312 s each on 8 vCPUs (AMD EPYC, Intel Xeon).", "vibrations by B3LYP-D4 in C-PCM water, in PySCF, 7 runs (19 atoms): 202 to 304 s each on 16 vCPUs (AMD EPYC).", "def2-TZVPD single points in PySCF, in four functionals in SMD water, and in ωB97M-V also in C-PCM and a vacuum, 16 runs (3 to 19 atoms): 18 to 350 s each on 4 vCPUs (AMD EPYC, Intel Xeon).", "search by a learned potential (OrbMol-v2) plus a model of solvation, 4 runs (3 to 8 atoms): 10 to 99 s each on 4 vCPUs (AMD EPYC).", "relaxation of the lowest candidates by B3LYP-D4 in C-PCM water, in PySCF, 5 runs (3 to 11 atoms): 17 to 108 s each on 4 vCPUs (AMD EPYC, Intel Xeon).", "vibrations by B3LYP-D4 in C-PCM water, in PySCF, 5 runs (3 to 11 atoms): 7 to 101 s each on 4 vCPUs (AMD EPYC)."]}